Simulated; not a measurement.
{"formula": "C20H44Li2N4", "space_group": "P-1", "property": "relaxed structure and formation energy", "method": {"name": "r²SCAN+rVV10", "program": "dft", "known_error": "On molecular and organic crystals with hydrogen in our tests, none with a Hubbard U, it put 14 formation energies 0.1 eV per atom below their measured enthalpies, and made volumes 5% too small, on average. Its competing phases and elements may have used one too. Put on one zero, their energies agreed within 0.13 meV per atom in nine of ten, but about one magnetic run in fifty ended in another state."}, "notes": ["The hull is built from a list of measured and predicted phases of these elements, in the same method. Most of those were relaxed by a learned potential and then loosely by DFT, which in a few left the potential's cell as it was.", "The formation energy leaves out zero-point energy, which matters with so much hydrogen.", "An organic compound can lie far above the hull and still keep, since its bonds change only over high barriers.", "The groups are judged by their atoms' distances, and leave out bonds to metals.", "A label such as C1 counts that element's sites, in the structure's order.", "The formation energy is relative to bcc Li, graphite, N₂ molecules and H₂ molecules.", "Our list of phases has no other structure of this formula, so none was compared.", "The gap in r²SCAN+rVV10 is typically 20 to 30% too narrow, by our tests."], "structure": {"cell": {"a": 7.674, "b": 8.805, "c": 9.04, "alpha": 108.26, "beta": 111.68, "gamma": 91.66}, "sites": [["Li", "2i", 0.0519, 0.3752, 0.0087], ["C", "2i", 0.0004, 0.4388, 0.6948], ["C", "2i", 0.043, 0.2803, 0.5921], ["C", "2i", 0.0923, 0.0109, 0.9886], ["C", "2i", 0.1399, 0.8369, 0.5296], ["C", "2i", 0.1853, 0.5558, 0.8068], ["C", "2i", 0.2572, 0.2382, 0.2498], ["C", "2i", 0.2627, 0.8544, 0.4348], ["C", "2i", 0.2862, 0.6871, 0.3296], ["C", "2i", 0.3513, 0.191, 0.0186], ["C", "2i", 0.4223, 0.709, 0.2486], ["N", "2i", 0.1058, 0.5856, 0.2078], ["N", "2i", 0.1878, 0.1803, 0.0639], ["H", "2i", 0.0647, 0.9706, 0.8536], ["H", "2i", 0.0854, 0.5089, 0.4011], ["H", "2i", 0.1257, 0.3059, 0.5241], ["H", "2i", 0.1324, 0.2267, 0.6822], ["H", "2i", 0.1105, 0.9549, 0.5938], ["H", "2i", 0.1389, 0.2401, 0.2889], ["H", "2i", 0.1625, 0.6755, 0.8745], ["H", "2i", 0.1884, 0.9346, 0.0448], ["H", "2i", 0.1958, 0.9189, 0.3473], ["H", "2i", 0.2186, 0.7887, 0.6291], ["H", "2i", 0.2614, 0.5736, 0.7309], ["H", "2i", 0.2784, 0.5091, 0.9014], ["H", "2i", 0.3062, 0.1407, 0.8811], ["H", "2i", 0.3332, 0.362, 0.3018], ["H", "2i", 0.3532, 0.1608, 0.3032], ["H", "2i", 0.359, 0.6293, 0.425], ["H", "2i", 0.3651, 0.7728, 0.1592], ["H", "2i", 0.4018, 0.9268, 0.5244], ["H", "2i", 0.4165, 0.3176, 0.0637], ["H", "2i", 0.4494, 0.5925, 0.1792], ["H", "2i", 0.4605, 0.1249, 0.077], ["H", "2i", 0.4412, 0.2201, 0.6548]], "relaxed_in": "r²SCAN+rVV10", "before_relaxation": {"source": "a measured one from the Crystallography Open Database", "space_group": "P-1", "cell": {"a": 7.904, "b": 8.899, "c": 9.335, "alpha": 108.26, "beta": 112.63, "gamma": 91.41}, "sites": [["Li", "2i", 0.0528, 0.3767, 0.0108], ["C", "2i", 0.0022, 0.4377, 0.6961], ["C", "2i", 0.0341, 0.2801, 0.5899], ["C", "2i", 0.088, 0.012, 0.9876], ["C", "2i", 0.148, 0.8331, 0.5244], ["C", "2i", 0.1858, 0.5501, 0.8015], ["C", "2i", 0.2581, 0.2304, 0.2479], ["C", "2i", 0.2592, 0.8482, 0.4279], ["C", "2i", 0.2759, 0.6827, 0.3218], ["C", "2i", 0.3407, 0.1899, 0.0193], ["C", "2i", 0.4017, 0.702, 0.2385], ["N", "2i", 0.0945, 0.5844, 0.204], ["N", "2i", 0.1844, 0.1797, 0.0665], ["H", "2i", 0.0563, 0.9768, 0.8674], ["H", "2i", 0.0781, 0.5111, 0.3814], ["H", "2i", 0.0959, 0.3033, 0.5231], ["H", "2i", 0.1172, 0.2281, 0.6631], ["H", "2i", 0.1227, 0.94, 0.5773], ["H", "2i", 0.1548, 0.2301, 0.2813], ["H", "2i", 0.1645, 0.654, 0.8627], ["H", "2i", 0.1737, 0.9431, 0.0337], ["H", "2i", 0.1983, 0.9093, 0.3552], ["H", "2i", 0.2205, 0.7919, 0.6128], ["H", "2i", 0.2441, 0.5649, 0.7302], ["H", "2i", 0.2679, 0.5041, 0.88], ["H", "2i", 0.2938, 0.1523, 0.8983], ["H", "2i", 0.3301, 0.3389, 0.2976], ["H", "2i", 0.3385, 0.1561, 0.2858], ["H", "2i", 0.3382, 0.625, 0.3992], ["H", "2i", 0.346, 0.7597, 0.1626], ["H", "2i", 0.3851, 0.9088, 0.5059], ["H", "2i", 0.4034, 0.3015, 0.066], ["H", "2i", 0.4172, 0.5959, 0.1763], ["H", "2i", 0.4289, 0.1227, 0.0623], ["H", "2i", 0.4768, 0.2373, 0.6772]]}}, "values": {"formation_energy_eV_per_atom": -0.17, "energy_above_hull_meV_per_atom": 102, "cohesive_energy_eV_per_atom": 4.16, "band_gap_eV": 3.39, "gap_is_direct": false, "least_direct_gap_eV": 3.47, "density_g_per_cm3": 1.11, "volume_Å3_per_atom": 7.6, "magnetic_order": "none", "covalent_groups_of_non_metals_per_formula_unit": {"C7H14N": 2, "C6H16N2": 1}, "dimensions_of_bonding": 1, "is_polar": false, "nearest_neighbours_Å": {"C–H": 1.09, "C–N": 1.45, "Li–N": 2.03}, "neighbours": {"Li": "3 N (1 at 2.03, 1 at 2.04 and 1 at 2.13 Å) [LiN₃ trigonal plane]", "C1 and C8": "1 H at 1.12 Å, 1 N at 1.45 to 1.46 Å and 2 C at 1.52 to 1.54 Å", "C2, C4 and C7": "2 H at 1.10 Å (107° apart) and 2 C at 1.52 to 1.54 Å (C–C–C 110 to 111°)", "C3": "2 H at 1.09 and 1.10 Å (108° apart), 1 N at 1.47 Å and 1 C at 1.52 Å (N–C–C 113°)", "C5 and C10": "3 H at 1.09 to 1.10 Å and 1 C at 1.52 Å", "C6 and C9": "3 H at 1.09 to 1.10 Å and 1 N at 1.47 Å", "N1": "2 C at 1.45 and 1.46 Å (107° apart) and 2 Li at 2.03 and 2.04 Å", "N2": "3 C at 1.47 Å and 1 Li at 2.13 Å", "H1, H2, H3, H4, H5, H6, H7, H8, H9, H10, H11, H12, H13, H14, H15, H16, H17, H18, H19, H20, H21 and H22": "1 C at 1.09 to 1.12 Å"}, "shortest_distances_of_other_pairs_Å": {"Li–Li": 2.39}, "lowest_mixture_of_other_formulas": [{"formula": "CH4", "space_group": "I-43m", "share_of_atoms": 0.679, "formation_energy_eV_per_atom": -0.258, "structure_is_from": "the Materials Project"}, {"formula": "C", "share_of_atoms": 0.136}, {"formula": "NH3", "space_group": "P2_13", "share_of_atoms": 0.114, "formation_energy_eV_per_atom": -0.365, "structure_is_from": "the Materials Project"}, {"formula": "Li2CN2", "space_group": "I4/mmm", "share_of_atoms": 0.071, "formation_energy_eV_per_atom": -0.778, "structure_is_from": "the Materials Project"}], "energy_above_that_mixture_meV_per_atom": 102}, "measured": ["Measured at 160 K: a = 7.904 Å, b = 8.899 Å, c = 9.335 Å, α = 108.26°, β = 112.63° and γ = 91.41° (Clegg et al., Acta Crystallographica C, 1999; COD 2008583). The relaxed volume is 6.3% smaller. In the measured cell, the relaxed fractional coordinates put every atom but H within 0.16 Å of its measured place, and every H within 0.29 Å. A measured place of H is often rough, above all where it was found with X-rays, which hardly see H and put it too near the atom that it is bonded to."], "notes_on_the_results": {"notes": ["DFT reaches this structure both by itself and after a learned potential has taken the relaxation's first steps. No distortion of lower symmetry was looked for, except any that an order of spins or orbitals brings, so the crystal may be unstable against one.", "Its volume ends 6% smaller than in the measured structure from which it began. The calculation leaves out thermal and zero-point expansion.", "Through its 3 N, Li shares an edge with 1 Li. That count leaves out C.", "The strongest bonds, judged by their lengths, form chains, and the shortest contact between those is H–H at 2.06 Å. Between atoms other than H it is C–C at 3.65 Å.", "No moments survive from a start with parallel spins.", "The band gap is indirect, from the zone-boundary point k = (0, 0.5, 0) to a point near k = (0.33, −0.08, 0.2). The least direct gap lies at a point near k = (0.17, −0.28, 0.14). Here k is in the reciprocal axes of the conventional cell."]}, "run_times": {"relaxation_and_ground_state": ["The learned potential PET-MAD, first guess at the structure, which DFT may not use (70 atoms): 27 s on 4 vCPUs (Intel Xeon).", "r²SCAN+rVV10 single point, 2 runs (70 atoms, 3×3×3 k-mesh, spin-polarised): 18 s each on 16 vCPUs (AMD EPYC).", "r²SCAN+rVV10 relaxation, 4 runs (70 atoms): from 18 s (18 k-points, 5 steps) to 33 s (3×3×3 k-mesh, 11 steps) on 16 vCPUs (AMD EPYC), summing to 94 s.", "r²SCAN+rVV10 single point with band energies, 3 runs (70 atoms, 3×3×3 k-mesh): from 18 s (bands at 30 k-points) to 29 s (bands at 107 k-points) on 16 vCPUs (AMD EPYC), summing to 73 s.", "Together these used 56 vCPU-minutes."]}}